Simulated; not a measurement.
{"formula": "ScNbIr2Sb2", "space_group": "Pmn2_1", "property": "effective masses", "method": {"name": "r²SCAN without spin–orbit coupling or phonons, as the bare bands' conductivity masses, averaged over each edge's carriers at 300 K", "program": "The DFT code and BoltzTraP2 26.3.1", "known_error": "In our tests against HSE06 with spin–orbit coupling, r²SCAN's mean masses were 8% off for the electrons of 12 semiconductors and 13% off for the holes of nine, which were mostly too light."}, "notes": ["A carrier's mass is the harmonic mean over directions.", "The distance to the next band is the least at one k-point, among the states within 0.1 eV of the edge.", "Spin–orbit coupling on its heavy atoms can change the masses markedly.", "Values are capped at 50 mₑ. A heavier mass is only rough, and the interpolation's noise can make it far too light.", "Coordinates of k are in the reciprocal axes of the conventional cell."], "caution": "Some of these results are doubtful; see the notes after them.", "values": {"electron_mass_mₑ": 0.65, "electron_masses_by_direction_mₑ": {"along c": 0.45, "along a": 0.66, "along b": 1.1}, "electron_density_of_states_mass_mₑ": 1.0, "effective_density_of_conduction_states_at_300_K_per_cm3": 2.7e+19, "conduction_bottom_at": "near k = (0.45, 0, 0)", "distance_to_the_next_conduction_band_eV": 0.0, "hole_mass_mₑ": 0.69, "hole_masses_by_direction_mₑ": {"along a": 0.33, "along c": 0.77, "along b": "over 50"}, "hole_density_of_states_mass_mₑ": 1.7, "effective_density_of_valence_states_at_300_K_per_cm3": 5.3e+19, "valence_top_at": "zone-boundary point k = (0, 0.5, 0)", "distance_to_the_next_valence_band_eV": 0.3}, "structure": {"cell": {"a": 4.424, "b": 8.835, "c": 6.245}, "sites": [["Sc", "2a", 0, 0.1246, 0], ["Nb", "2a", 0, 0.6238, 0.0133], ["Ir", "2a", 0, 0.3851, 0.2717], ["Ir", "2a", 0, 0.8622, 0.2421], ["Sb", "2a", 0, 0.1197, 0.4971], ["Sb", "2a", 0, 0.6308, 0.5179]], "relaxed_in": "r²SCAN", "starting_structure": "a calculated one from the Open Quantum Materials Database"}, "ground_state": {"method": "r²SCAN", "program": "dft", "energy_above_hull_meV_per_atom": 0, "magnetic_order": "none"}, "notes_on_the_results": {"notes": ["Holes, whose edge lies at the zone-boundary point k = (0, 0.5, 0): 0.33 mₑ along a, 0.77 along c and 140 along b, with a harmonic mean of 0.69. Their density-of-states mass, with all bands and valleys, is 1.66 mₑ. At the edge's own wavevector, the next band lies 0.56 eV lower. Among the states within 0.1 eV of the edge, that vertical distance falls to about 0.30 eV.", "HSE06 puts the valence top at Γ, so the holes' masses may differ from these.", "With spin–orbit coupling the valence top is at Γ, so the holes' masses may differ from these.", "The remaining notes are on the crystal's structure and ground state.", "Without spin–orbit coupling, a narrow gap in r²SCAN of a compound of Sb, Te, Hg or Tl can be too wide as well as too narrow."]}, "run_times": {"this_property": ["r²SCAN single point with band energies, 2 runs (12 atoms, 96 k-points): 23 s (bands at 1 k-point) and 62 s (bands at 48 k-points) on 4 vCPUs (AMD EPYC).", "r²SCAN single point with band energies, 5 runs (12 atoms, 96 k-points): from 23 s (bands at 243 k-points) to 34 s (bands at 320 k-points) on 16 vCPUs (AMD EPYC), summing to 2.2 min.", "BoltzTraP2, band interpolation and Boltzmann transport (12 atoms, 6 bands, 691 irreducible k-points): 20 s on 4 vCPUs (AMD EPYC).", "Together these used 43 vCPU-minutes."]}}